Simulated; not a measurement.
{"material": "amorphous SiO₂/largely crystalline HfO₂ with an oxide layer of 75% Nb and 25% Lu", "family": "dipole layers between amorphous silica and largely crystalline hafnia", "design": {"dopant": "Lu", "codopant": "Nb", "share": 75}, "added_cations_1e14_per_cm2": {"Lu": 1.81, "Nb": 5.44}, "method": "Learned potentials made this structure. NEP89 quenched the two films, and PET-MAD relaxed them, and then, with every mass set to 25 u, melted the middle of the stack at 5000 K, held it at 3200 K for 4.5 ps, cooled it to 1400 K in 9 ps and then to 100 K, and relaxed it. r²SCAN at 500 eV (PAW, Γ point, dipole correction) then relaxed it for up to 12 steps, towards 0.12 eV/Å. Atoms tagged 0 stayed where the potentials put them, and those tagged 2 moved as one body. The undoped stacks' and crystalline oxides' values were calculated beforehand in the DFT code, with the same PAW files. A threshold shift is the vacuum step of a blank, which is the same stack with a layer of HfO₂, less this stack's.", "check_against_measurements": "This method missed its check: for six elements, differences between mean shifts were 0.32 V off, where 0.25 was allowed and predicting no change gives 0.44. That supports a large change's direction, and not its size. The other quantities are unchecked. No measured shift was compared for Lu. No measured shift was compared for Nb.", "limits": "There is no silicon channel, gate metal or fixed charge, and the layer was put at the interface by hand. The potentials have no explicit long-range electrostatics. PET-MAD's energies favour large dipoles more than r²SCAN's do, so it probably exaggerates differences between layers. The slab's free faces can set its gap. The melt's height is fixed by an assumed volume for each oxide, which the added thickness mostly repeats.", "note": "This is one small glass. Its step scatters from glass to glass by 0.6 to 1.2 V, depending on the layer, so only the mean of many is a prediction. A state's shares are as the DFT code divides it among the atoms, and another division would give other shares.", "zero_of_the_shifts": "The blank only adds HfO₂ to HfO₂, which should shift nothing, yet its vacuum step lies 0.26 ± 0.05 V from that of the stack with no layer, for an unknown cause. So the zero of these shifts is unsure by about that much, and those from the blank were mostly more negative than the measured ones. This layer's mean shift is negative from the blank and positive from the stack with no layer, so the calculation doesn't show which way it moves a threshold.", "threshold_shift_of_all_cells_V": {"mean": -0.07, "standard_error": 0.066, "cells": 128, "mean_from_the_stack_with_no_layer": 0.194}, "r2SCAN": {"vacuum_step_hafnia_less_silica_eV": 2.377, "slab_gap_eV": 1.654, "highest_filled_state_shares": {"Si": 0.0, "O": 0.95, "Hf": 0.05, "Lu": 0.0, "Nb": 0.0}, "lowest_empty_state_shares": {"Si": 0.36, "O": 0.64, "Hf": 0.0, "Lu": 0.0, "Nb": 0.0}, "threshold_shift_V": -3.229, "largest_force_left_eV_per_angstrom": 1.179, "dopants": {"Lu": {"effective_coordination_number": 6.11, "oxygen_bond_angstrom": 2.253, "share_of_its_oxygens_on_Si": 0.08, "share_of_its_oxygens_on_Hf": 0.85}, "Nb": {"effective_coordination_number": 4.56, "oxygen_bond_angstrom": 1.913, "share_of_its_oxygens_on_Si": 0.24, "share_of_its_oxygens_on_Hf": 0.6}}, "Si_O_Si_bridges": 44, "oxygens_on_one_Si": 7, "O_O_bonds": 0}, "structure_from_the_learned_potentials": {"cell_angstrom": [10.5, 10.5, 30.0], "elements": "Si O Si O O O O O O Si O O O O Si Si O Si O Si O O O O Si O Si Si O O Si O O Si Si Si O O O Si O Si O O O Si Si Si Si O O O O O O O O O O O Si Si O O Si O O Si O O O O O O O Hf Hf O O Hf O O O Hf O O Hf O Hf O O Hf O Hf O O Hf Hf O O Hf O O Hf O O O O Hf Hf Hf O O O O O Hf O Hf O O O O O O O O Hf Hf O O O Hf Hf Hf O O O O O O Hf Hf O Lu O Nb Nb O O O Nb O Lu O O Nb O O O Nb O O O O O O O O Nb", "tags": "00010100001101010001111001111001111101100101001000011001000111011110001111212111112121212121211111221211212122221112212222211211122122121222122211111111111111111111111111", "positions_angstrom": [[9.522, 5.212, 6.608], [1.116, 10.161, 7.818], [8.882, 2.516, 6.601], [1.389, 9.84, 11.872], [2.77, 6.05, 5.776], [7.958, 3.107, 12.617], [8.828, 3.955, 5.824], [6.67, 3.954, 9.174], [2.35, 8.626, 5.893], [1.227, 9.735, 6.229], [0.149, 7.44, 12.37], [0.116, 2.947, 11.893], [7.623, 1.512, 6.334], [4.565, 8.282, 10.257], [9.323, 7.994, 6.548], [3.335, 4.415, 9.372], [2.025, 3.406, 5.513], [4.542, 7.228, 9.059], [2.175, 1.933, 7.564], [2.644, 0.302, 11.462], [6.669, 9.266, 14.498], [0.193, 1.347, 9.249], [2.245, 4.1, 13.01], [5.944, 7.46, 8.24], [6.15, 8.318, 6.86], [3.974, 10.063, 12.002], [9.502, 7.03, 13.5], [0.166, 8.654, 9.154], [2.692, 0.398, 9.807], [8.635, 5.38, 7.976], [1.447, 2.0, 6.106], [5.446, 7.858, 12.716], [6.034, 2.172, 11.095], [6.694, 7.808, 13.79], [9.075, 2.933, 11.443], [1.693, 3.26, 11.752], [1.71, 0.561, 5.386], [4.224, 3.096, 9.559], [6.574, 6.631, 14.851], [3.375, 7.465, 6.344], [9.518, 6.581, 5.765], [6.4, 2.548, 12.63], [7.717, 8.217, 6.44], [4.201, 5.758, 9.704], [3.365, 7.484, 7.969], [2.111, 4.739, 6.489], [1.376, 8.206, 11.726], [8.258, 4.146, 8.951], [6.875, 0.624, 7.5], [3.033, 4.495, 7.785], [9.944, 7.774, 8.054], [5.039, 0.329, 16.242], [8.637, 1.522, 10.676], [5.924, 9.937, 6.952], [8.842, 2.826, 8.199], [9.746, 9.635, 9.976], [4.935, 7.755, 5.889], [0.576, 4.932, 6.988], [10.242, 9.147, 5.859], [1.259, 7.962, 10.05], [9.21, 0.612, 9.478], [5.757, 2.674, 9.599], [5.98, 1.523, 8.492], [8.087, 7.628, 12.942], [4.264, 8.448, 11.843], [8.956, 4.18, 10.394], [9.459, 5.482, 13.867], [1.67, 0.915, 8.716], [10.326, 1.927, 6.229], [8.086, 10.448, 8.345], [2.065, 4.081, 10.366], [2.842, 7.682, 12.15], [3.744, 2.71, 15.476], [7.326, 4.793, 16.513], [1.504, 4.82, 24.61], [8.259, 9.363, 18.118], [8.509, 6.265, 23.08], [9.951, 7.91, 14.821], [8.456, 0.844, 21.044], [1.185, 0.388, 19.296], [7.002, 2.332, 15.844], [10.36, 2.451, 19.579], [6.752, 2.429, 22.604], [10.447, 3.926, 20.94], [1.497, 2.377, 24.547], [7.039, 3.395, 18.885], [3.253, 3.672, 24.186], [1.528, 6.488, 21.052], [6.754, 3.679, 24.19], [8.438, 8.693, 19.978], [5.007, 10.071, 24.606], [5.133, 10.497, 19.115], [10.251, 7.672, 22.589], [2.97, 7.85, 20.507], [6.728, 6.213, 18.913], [8.455, 3.646, 20.867], [5.934, 3.27, 17.309], [3.144, 1.201, 16.85], [6.757, 10.399, 22.793], [8.51, 10.077, 24.604], [6.743, 4.752, 20.472], [3.257, 5.143, 22.794], [4.755, 8.911, 20.431], [8.407, 1.907, 19.532], [10.254, 10.398, 22.783], [3.14, 6.848, 18.788], [3.252, 2.422, 22.598], [4.93, 4.967, 17.257], [5.007, 1.014, 23.084], [10.257, 8.926, 24.172], [1.505, 1.011, 23.072], [10.246, 2.426, 22.592], [1.394, 9.008, 20.109], [9.628, 1.988, 14.632], [8.24, 6.318, 21.018], [8.505, 2.384, 24.556], [5.007, 6.262, 23.083], [1.88, 3.843, 20.112], [3.258, 8.924, 24.176], [6.767, 7.677, 22.598], [3.261, 7.671, 22.594], [3.259, 10.395, 22.786], [5.001, 4.823, 24.614], [9.794, 0.363, 18.318], [4.816, 1.04, 20.784], [1.506, 7.629, 24.542], [5.258, 6.358, 21.02], [6.576, 7.778, 20.347], [0.8, 3.922, 18.164], [8.517, 7.633, 24.555], [6.756, 5.15, 22.801], [10.295, 5.228, 19.388], [8.505, 1.018, 23.078], [1.506, 6.257, 23.076], [3.506, 2.648, 20.453], [5.0, 2.38, 24.56], [7.067, 0.67, 18.513], [5.012, 7.63, 24.553], [8.506, 4.828, 24.611], [10.256, 5.144, 22.79], [10.232, 8.143, 18.077], [6.762, 8.927, 24.182], [10.252, 3.673, 24.182], [1.508, 10.071, 24.597], [8.904, 4.026, 15.31], [2.316, 4.636, 17.165], [3.766, 4.027, 14.17], [3.357, 6.25, 17.08], [4.508, 2.071, 18.261], [1.817, 1.18, 20.925], [4.867, 7.398, 16.695], [6.55, 6.514, 16.891], [9.878, 2.829, 17.009], [10.149, 7.354, 20.25], [6.31, 8.834, 18.528], [3.716, 5.604, 14.906], [6.606, 0.493, 15.289], [6.266, 1.231, 13.533], [8.091, 7.637, 16.896], [1.314, 0.559, 16.012], [10.023, 1.127, 16.164], [8.395, 10.476, 16.131], [3.134, 10.312, 18.375], [1.865, 2.037, 18.132], [1.786, 7.202, 16.327], [5.389, 3.713, 13.165], [10.194, 5.341, 16.664], [2.477, 1.828, 11.921], [4.982, 3.838, 20.625], [10.427, 7.166, 16.506]]}, "structure_after_r2SCAN": {"cell_angstrom": [10.5, 10.5, 30.0], "elements": "Si O Si O O O O O O Si O O O O Si Si O Si O Si O O O O Si O Si Si O O Si O O Si Si Si O O O Si O Si O O O Si Si Si Si O O O O O O O O O O O Si Si O O Si O O Si O O O O O O O Hf Hf O O Hf O O O Hf O O Hf O Hf O O Hf O Hf O O Hf Hf O O Hf O O Hf O O O O Hf Hf Hf O O O O O Hf O Hf O O O O O O O O Hf Hf O O O Hf Hf Hf O O O O O O Hf Hf O Lu O Nb Nb O O O Nb O Lu O O Nb O O O Nb O O O O O O O O Nb", "tags": "00010100001101010001111001111001111101100101001000011001000111011110001111212111112121212121211111221211212122221112212222211211122122121222122211111111111111111111111111", "positions_angstrom": [[9.522, 5.212, 6.608], [1.116, 10.161, 7.818], [8.882, 2.516, 6.601], [1.427, 9.909, 11.843], [2.77, 6.05, 5.776], [8.025, 3.169, 12.598], [8.828, 3.955, 5.824], [6.67, 3.954, 9.174], [2.35, 8.626, 5.893], [1.227, 9.735, 6.229], [0.192, 7.464, 12.16], [0.161, 3.074, 11.913], [7.623, 1.512, 6.334], [4.581, 8.308, 10.229], [9.323, 7.994, 6.548], [3.344, 4.411, 9.372], [2.025, 3.406, 5.513], [4.542, 7.228, 9.059], [2.175, 1.933, 7.564], [2.67, 0.392, 11.459], [6.881, 9.508, 14.494], [0.178, 1.291, 9.24], [2.428, 4.287, 12.88], [5.944, 7.46, 8.24], [6.15, 8.318, 6.86], [4.024, 10.173, 11.943], [9.574, 7.181, 13.384], [0.129, 8.663, 9.184], [2.72, 0.463, 9.795], [8.635, 5.38, 7.976], [1.447, 2.0, 6.106], [5.572, 8.103, 12.693], [6.082, 2.215, 11.102], [6.847, 8.069, 13.762], [9.133, 2.989, 11.453], [1.736, 3.363, 11.762], [1.71, 0.561, 5.386], [4.238, 3.099, 9.544], [6.748, 6.859, 14.776], [3.375, 7.465, 6.344], [9.518, 6.581, 5.765], [6.45, 2.663, 12.646], [7.717, 8.217, 6.44], [4.215, 5.758, 9.683], [3.365, 7.484, 7.969], [2.111, 4.739, 6.489], [1.456, 8.279, 11.685], [8.258, 4.146, 8.951], [6.875, 0.624, 7.5], [3.033, 4.495, 7.785], [9.944, 7.774, 8.054], [5.255, 0.511, 16.3], [8.691, 1.554, 10.694], [5.924, 9.937, 6.952], [8.842, 2.826, 8.199], [9.66, 9.576, 10.035], [4.935, 7.755, 5.889], [0.576, 4.932, 6.988], [10.242, 9.147, 5.859], [1.365, 8.081, 9.972], [9.202, 0.583, 9.525], [5.769, 2.673, 9.619], [5.98, 1.523, 8.492], [8.196, 7.883, 12.844], [4.34, 8.565, 11.831], [8.985, 4.199, 10.363], [9.452, 5.638, 13.715], [1.67, 0.915, 8.716], [10.326, 1.927, 6.229], [8.086, 10.448, 8.345], [2.04, 4.09, 10.29], [2.922, 7.778, 12.127], [3.922, 2.95, 15.37], [7.509, 5.092, 16.485], [1.791, 5.256, 24.497], [8.525, 9.698, 17.998], [8.796, 6.701, 22.967], [10.162, 8.076, 14.63], [8.766, 1.234, 20.875], [1.414, 0.739, 19.262], [7.097, 2.644, 15.687], [10.673, 2.77, 19.496], [7.039, 2.865, 22.491], [10.708, 4.306, 20.816], [1.784, 2.812, 24.434], [7.164, 3.711, 18.838], [3.54, 4.108, 24.073], [1.82, 6.851, 20.937], [7.041, 4.115, 24.077], [8.711, 9.061, 19.848], [5.294, 10.507, 24.494], [5.388, 10.89, 18.994], [10.538, 8.108, 22.476], [3.252, 8.202, 20.401], [6.96, 6.564, 18.818], [8.752, 4.037, 20.678], [6.1, 3.61, 17.233], [3.368, 1.408, 16.697], [7.044, 10.835, 22.68], [8.797, 10.513, 24.491], [6.998, 5.112, 20.397], [3.544, 5.579, 22.682], [5.003, 9.304, 20.275], [8.678, 2.298, 19.353], [10.541, 10.834, 22.67], [3.367, 7.156, 18.688], [3.539, 2.858, 22.486], [5.107, 5.297, 17.178], [5.294, 1.45, 22.971], [10.544, 9.362, 24.06], [1.792, 1.446, 22.959], [10.533, 2.862, 22.48], [1.646, 9.371, 20.024], [10.118, 2.38, 14.689], [8.504, 6.716, 20.894], [8.792, 2.82, 24.443], [5.294, 6.698, 22.97], [2.155, 4.168, 19.866], [3.546, 9.36, 24.064], [7.054, 8.113, 22.485], [3.548, 8.107, 22.481], [3.546, 10.831, 22.673], [5.288, 5.259, 24.502], [10.088, 0.641, 18.226], [5.107, 1.465, 20.62], [1.794, 8.065, 24.429], [5.517, 6.783, 20.904], [6.847, 8.168, 20.251], [0.992, 4.238, 18.026], [8.804, 8.069, 24.442], [7.043, 5.586, 22.688], [10.578, 5.608, 19.251], [8.792, 1.454, 22.965], [1.793, 6.693, 22.963], [3.783, 3.066, 20.378], [5.287, 2.816, 24.447], [7.329, 1.038, 18.306], [5.299, 8.066, 24.44], [8.793, 5.263, 24.498], [10.543, 5.58, 22.677], [10.464, 8.444, 17.945], [7.049, 9.363, 24.07], [10.54, 4.109, 24.069], [1.795, 10.507, 24.484], [9.058, 4.224, 15.305], [2.509, 4.958, 16.966], [3.906, 4.295, 14.133], [3.541, 6.579, 16.975], [4.643, 2.435, 18.107], [2.12, 1.589, 20.823], [5.08, 7.716, 16.59], [6.762, 6.839, 16.84], [9.954, 3.104, 17.059], [10.422, 7.693, 20.136], [6.583, 9.19, 18.399], [3.867, 5.877, 14.809], [6.845, 0.737, 15.334], [6.307, 1.351, 13.54], [8.327, 7.945, 16.764], [1.665, 0.675, 15.822], [10.473, 1.434, 16.19], [8.676, 10.864, 16.023], [3.311, 10.728, 18.329], [1.797, 2.287, 17.647], [1.959, 7.54, 16.238], [5.485, 3.925, 13.062], [10.411, 5.612, 16.485], [2.465, 1.904, 11.911], [5.209, 4.286, 20.582], [10.603, 7.446, 16.387]]}, "run_times": ["melt and quench of 2 cells with the learned potential PET-MAD, 64 runs (170 atoms): 2,197 to 5,024 s each on 4 vCPUs (AMD EPYC, Intel Xeon).", "r²SCAN relaxation, 128 runs (170 atoms): 110 to 1,292 s each on 16 vCPUs (AMD EPYC, Intel Xeon).", "HSE06 single point, 4 runs (170 atoms): 473 to 808 s each on 16 vCPUs (AMD EPYC, Intel Xeon)."]}